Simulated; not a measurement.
{"material": "amorphous Si₈₁La₁₄Al₅ oxynitride with 56% N", "nominal_atomic_percent": {"Al": 2.01, "La": 5.63, "N": 33.49, "O": 26.32, "Si": 32.55}, "how_its_cells_were_made": "The learned potential PET-MAD-S 1.6 cooled 6 melts of about 100 atoms (starting temperature 3900 to 4100 K) at 85 to 91 K/ps, with its pressure corrected to DFT's, to 45% of their starting temperature, and then to 300 K in a few ps. VASP, in r²SCAN+rVV10 without spin, then relaxed each glass's atoms and volume at 0 K. Springs kept the hot anions from pairing. So fast a quench leaves more disorder than a real glass has, and the composition may really crystallise or unmix.", "cell": "Number 3 of 6. One cell's values scatter about the glass's.", "atoms_in_the_cell": {"Al": 2, "La": 5, "N": 33, "O": 25, "Si": 32}, "structure": {"method": "A learned potential's quench, last relaxed in r²SCAN+rVV10 by our DFT code.", "cubic_cell_side_angstrom": 10.584, "positions_angstrom": {"Al": [[1.05, 6.17, 9.34], [0.28, 2.62, 1.29]], "La": [[8.31, 7.36, 3.85], [5.2, 5.07, 3.45], [8.3, 6.86, 7.84], [2.27, 0.38, 9.68], [9.64, 1.35, 4.69]], "N": [[0.1, 1.93, 6.86], [8.79, 9.0, 9.49], [7.34, 5.83, 0.24], [3.51, 3.14, 3.01], [2.65, 5.33, 8.75], [6.13, 8.57, 10.58], [4.2, 0.43, 4.05], [1.22, 4.15, 1.85], [0.32, 6.99, 7.67], [1.58, 6.54, 0.54], [2.77, 7.3, 6.67], [6.65, 3.03, 10.54], [1.39, 4.75, 6.39], [5.15, 1.43, 1.6], [1.58, 9.91, 7.33], [0.62, 9.22, 0.72], [4.36, 1.7, 9.42], [6.51, 9.88, 3.02], [8.04, 2.93, 5.5], [2.51, 2.15, 7.4], [1.48, 0.8, 4.91], [6.66, 9.66, 7.98], [5.44, 4.85, 8.86], [9.36, 2.89, 0.22], [8.57, 7.75, 1.24], [6.72, 5.33, 6.44], [9.92, 5.69, 9.98], [4.01, 3.96, 0.49], [5.51, 2.72, 6.9], [5.0, 8.93, 5.71], [7.21, 0.41, 0.17], [9.25, 5.57, 5.94], [6.77, 0.41, 5.52]], "O": [[4.06, 6.73, 4.31], [4.38, 6.61, 10.46], [8.31, 1.65, 8.69], [6.25, 7.03, 2.42], [0.04, 9.15, 3.45], [7.54, 5.16, 3.93], [2.52, 8.83, 4.46], [0.05, 1.35, 2.51], [1.83, 8.1, 9.22], [9.11, 0.03, 6.91], [1.53, 6.82, 3.02], [4.1, 4.9, 6.47], [9.29, 10.25, 1.59], [9.85, 5.79, 2.11], [4.33, 8.68, 8.58], [3.35, 8.88, 0.44], [8.15, 4.32, 8.79], [5.8, 2.52, 4.14], [0.32, 3.76, 8.65], [4.28, 0.34, 7.2], [0.08, 0.77, 9.29], [1.95, 2.11, 0.71], [8.01, 8.53, 5.9], [2.01, 10.39, 2.46], [0.33, 7.3, 5.14]], "Si": [[6.54, 2.16, 5.61], [5.63, 10.12, 4.47], [1.54, 8.26, 7.57], [4.57, 1.9, 3.2], [5.02, 2.48, 0.15], [2.78, 5.59, 7.07], [5.52, 4.46, 7.16], [7.93, 4.63, 5.47], [9.01, 6.16, 0.73], [1.57, 0.83, 6.57], [3.71, 7.85, 5.35], [0.33, 10.27, 2.13], [9.45, 9.07, 0.46], [7.24, 9.63, 9.63], [4.54, 8.17, 10.12], [6.3, 0.17, 1.62], [1.85, 8.15, 0.29], [7.66, 9.95, 6.59], [3.99, 5.15, 9.78], [1.14, 3.26, 7.31], [2.71, 3.37, 1.55], [1.11, 8.03, 3.97], [0.2, 6.03, 6.24], [6.84, 4.53, 9.8], [4.25, 1.88, 7.76], [0.93, 5.78, 1.89], [9.61, 4.07, 9.57], [9.72, 1.09, 8.06], [2.56, 10.58, 3.97], [5.05, 9.53, 7.37], [6.87, 7.35, 0.99], [7.96, 1.94, 10.29]]}}, "density": {"method": "The volume that VASP's r²SCAN+rVV10 gave after the learned potential's quench.", "known_error": "It was 4% from the measured density (root mean square) in 45 oxide glasses and dense films.", "g_per_cm3": 3.51}, "thermal_conductivity": {"method": "Calculated by the harmonic theory of Allen and Feldman, in r²SCAN+rVV10 without spin, by our plane-wave PAW DFT code. That relaxed the cell's atoms again at its volume, to 0.003 eV/Å, and found its force constants by perturbation theory, at 500 eV and Γ. They were interpolated to 4×4×4 wavevectors, with the long-ranged forces of the Born charges. A mode's diffusivity sums its couplings to the others by the heat flux, and we gave that sum's delta function a Gaussian's standard deviation of 1.6 meV, which is four spacings of the lower half of the modes. The modes have Bose–Einstein statistics, and the structure is frozen at every temperature. Anharmonicity, the long free paths of sound waves, any electrons' heat and a film's interfaces are left out.", "known_error": "It usually reads low, and it failed its check on films. For about 55 bulk oxide glasses at room temperature, it gave a median 0.8 of the measured value, and 0.65 to 1.1 for eight in ten. About a quarter of those were measured as diffusivities, which we multiplied by our own heat capacities. For 19 oxide and nitride films the median was 0.8 too, but that range was 0.5 to 1.6, and it predicted the changes between one laboratory's films no better than assuming none. In–Zn and In–Ga–Zn oxides read 0.45 to 0.75, and no oxide of Hf or Zr could be checked. Other temperatures are nearly unchecked, and the cold values can be much lower still, as Si₃N₄'s was at 100 K.", "at_300_k_w_per_m_k": 1.05, "along_x_y_and_z_at_300_k_w_per_m_k": [1.14, 1.05, 0.943], "by_temperature_w_per_m_k": {"100 K": 0.392, "150 K": 0.626, "200 K": 0.808, "250 K": 0.943, "300 K": 1.05, "400 K": 1.18, "500 K": 1.27, "600 K": 1.32}}, "dielectric_response": {"method": "Perturbation theory in r²SCAN+rVV10 by our DFT code, on a shifted 2×2×2 mesh, with the ions' part from the harmonic modes at Γ. One soft mode can dominate that part in a cell.", "known_error": "These weren't themselves checked against measurements. In 356 oxide cells both constants were a median 2% above those of a method in VASP, whose static constant erred by about 25% against measured oxides. That one was 1.6 to 1.8 times too high for five of nine films with much La or Zr, and only 0.4 to 0.6 of the four highest measured constants, those of Nb₂O₅, SrTa₂O₆, LaLuO₃ and a bismuth borate.", "electronic_dielectric_constant": 3.65, "static_dielectric_constant": 11.4, "mean_born_charges_e": {"Al": 2.78, "La": 4.03, "N": -2.38, "O": -2.05, "Si": 3.25}}, "run_times": ["r²SCAN+rVV10 relaxation, perturbation theory with a field and Allen–Feldman sums in our DFT code (97 atoms): 363 s on 16 vCPUs (AMD EPYC)."]}